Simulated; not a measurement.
{"formula": "InP", "space_group": "P6_3mc", "property": "point defect", "of": {"defect": "P on In's site"}, "method": {"name": "HSE06 supercell at one k-point, with the atoms held where r²SCAN+rVV10 left them after a search in PBEsol, and corrected for its size", "program": "VASP 6.6.1, with our DFT code for the band gap and the permittivities, and pydefect 0.10.1 for the correction", "known_error": "This sort of defect wasn't checked systematically, but donors' levels deeper than 0.1 eV were 0.3 eV from measured ones on average, and anion vacancies' 0.5 eV."}, "notes": ["Charges from +2 to −2 were calculated, in a supercell of 48 atoms whose images lie 10.8 Å apart. There, at one mean-value k-point, away from Γ, VASP relaxed 16 defect structures with PBEsol, and then, with r²SCAN+rVV10, the best at each charge that the defect held. A relaxation stops, often at its first step in the second functional, once it is predicted to gain under 4 meV more in the first or 8 meV in the second, and that gain is counted. One that runs out of steps may have up to 50 meV left. The size correction (after Kumagai and Oba) uses a static permittivity of 11.8 to 12.5 by axis.", "Only the nearest neighbours are listed, so longer bonds may be left out.", "The remaining notes are on the crystal's structure and ground state.", "The gap in r²SCAN+rVV10 is typically 20 to 30% too narrow, by our tests."], "caution": "Some of these results are doubtful; see the notes after them.", "structure": {"cell": {"a": 4.155, "c": 6.82}, "sites": [["In", "2b", "1/3", "2/3", 0], ["P", "2b", "1/3", "2/3", 0.3745]], "relaxed_in": "r²SCAN+rVV10", "starting_structure": "a calculated one from the Open Quantum Materials Database"}, "values": {"host_band_gap_eV": 1.48, "stable_charges": [2, 1, 0], "transition_levels": [{"charges": "+2/+1", "above_valence_band_eV": 0.91, "below_conduction_band_eV": 0.57}, {"charges": "+1/0", "above_valence_band_eV": 0.92, "below_conduction_band_eV": 0.55}]}, "ground_state": {"method": "r²SCAN+rVV10", "program": "our DFT code", "energy_above_hull_meV_per_atom": 0, "magnetic_order": "none"}, "notes_on_the_results": {"notes": ["VASP then ran HSE06 on five of the defect's structures and on the perfect cell, with the atoms held. Those are the states that were stable in r²SCAN or might become so, and the hybrid hasn't tested any other charge. The valence-band top is the perfect cell's highest level, moved by r²SCAN's step from its k-point to the true top, and the gap of 1.5 eV is HSE06's by our DFT code.", "As the Fermi level rises through the gap, the defect's charge goes from +2 to +1, then 0. (+2/+1) lies 0.91 eV above the valence-band top and 0.57 eV below the conduction-band bottom. (+1/0) lies 0.92 eV above the valence-band top and 0.55 eV below the conduction-band bottom. No negative state was found to be stable in the gap (though the crossing (0/−1) lies only 0.35 eV inside the conduction band).", "Counting from the valence-band top, the study from r²SCAN+rVV10's energies, in the same gap, has (+2/+1) at 0.71 eV; (+1/0) unsettled at 0.93 eV. That study's energy at a charge of +1 isn't plain r²SCAN's, whose self-interaction tends to spread a carrier. The trapped electron's energy is taken from its orbital, as calculated in the same structure without that carrier. Not all of that study's levels are settled.", "At a charge of +2, it has 4 P at 2.24 to 2.27 Å, where In had 4 P at 2.55 Å. At a charge of +1, with one unpaired electron and 54% of the atoms' spin on two P, it has 4 P at 2.28 to 2.53 Å, where In had 4 P at 2.55 Å. At a charge of 0, it has 3 P at 2.22 to 2.26 Å, where In had 4 P at 2.55 Å (of which 1 P is now 3.64 Å away), and lies 1.4 Å off the site.", "With self-interaction taken out, the study in r²SCAN traps an electron 0.77 eV from the conduction-band bottom, at a charge of +1. Methods can differ by half an eV or more on such a carrier, even on one structure.", "The charge +1 is stable by only 0.01 eV, which is within this method's error, so it may not be stable at all.", "Another form of this crystal is 5 meV per atom lower, so this one may be unstable to a distortion that this supercell can't hold."]}, "run_times": {"this_property": ["Our DFT code, r²SCAN single point, 2 runs (4 atoms): 5 s (144 k-points) and 6 s (486 k-points) on 4 vCPUs (AMD EPYC).", "Our DFT code, r²SCAN single point with band energies, 3 runs (4 atoms): from 6 s (245 k-points, bands at 4 k-points) to 9 s (144 k-points, bands at 3 k-points) on 4 vCPUs, summing to 23 s.", "Our DFT code, HSE06 single point (4 atoms, 196 k-points): 13 s on 16 vCPUs (AMD EPYC).", "Our DFT code, r²SCAN DFPT Γ-point phonons, permittivity and Born charges with their ground state (4 atoms, 320 k-points, 847-point k-mesh for the density and further k-points of its own for the field's response): 73 s on 4 vCPUs (AMD EPYC).", "pydefect, finite-size charge corrections, 27 runs: 1 to 4 s each on 4 vCPUs, summing to 64 s.", "Its runs, timed or not, include those on the perfect crystal, and the semilocal search for the defect's structures."]}}